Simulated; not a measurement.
{"formula": "ZnInAlTe3Se", "space_group": "P1", "property": "Seebeck coefficient against doping and temperature", "of": {"carriers": "holes"}, "method": {"name": "Boltzmann equation at a constant relaxation time, on r²SCAN's bands with spin–orbit coupling and without rVV10", "program": "The DFT code and BoltzTraP2 26.3.1", "known_error": "In our only tests with gaps over 1 eV in r²SCAN, on three oxides and TiCoSb, whose gaps reach 2.2 eV, it fell short of all 14 measured coefficients, typically by a third."}, "notes": ["BoltzTraP2 interpolated the bands from 552 k-points that symmetry leaves distinct, and misses further points near the edges by about 2 meV.", "Each mass is that of one parabolic band with as many holes and the same conductivity or Seebeck coefficient.", "The values without an axis are for grains of all orientations side by side. In so low a symmetry the axes are the conductivity's principal ones, which are found anew at each doping and temperature.", "While one sign of carrier conducts, the coefficient depends on how the relaxation time changes with energy, and not on its length. The second set of values has scattering in proportion to the density of states, which in doped crystals missed measurements by more, nearly always falling short, and sometimes had the wrong sign.", "Doping only moves the Fermi level in the static crystal's bands, which is crude at 10²¹ per cm³. Phonon drag and polarons are left out, and whether the crystal can be so doped or so heated isn't calculated.", "The remaining notes are on the crystal's structure and ground state.", "The gap in r²SCAN+rVV10 is typically 20 to 30% too narrow, by our tests.", "With spin–orbit coupling a gap in r²SCAN+rVV10 is usually too narrow, so it needn't be nearer the real one than the gap without."], "structure": {"cell": {"a": 5.923, "b": 5.919, "c": 7.312, "alpha": 66.11, "beta": 66.42, "gamma": 89.5}, "sites": [["Zn", "1a", 0, 0, 0], ["In", "1a", 0.7546, 0.2362, 0.4863], ["Al", "1a", 0.5191, 0.4771, 0.0029], ["Te", "1a", 0.1608, 0.6351, 0.2533], ["Te", "1a", 0.3626, 0.401, 0.7401], ["Te", "1a", 0.9152, 0.8378, 0.7411], ["Se", "1a", 0.6182, 0.1055, 0.2369]], "relaxed_in": "r²SCAN+rVV10", "starting_structure": "a calculated one from the Open Quantum Materials Database"}, "values": {"net_doping_per_cm3": [1e+18, 1e+19, 1e+20, 1e+21], "seebeck_coefficient_microvolt_per_K": {"300 K": [405, 219, 98, 56], "600 K": [549, 356, 195, 97], "900 K": [645, 449, 267, 125]}, "seebeck_coefficient_with_scattering_by_density_of_states_microvolt_per_K": {"300 K": [329, 144, 26, 8], "600 K": [438, 244, 84, 28], "900 K": [516, 320, 143, 47]}, "seebeck_coefficient_by_axis_microvolt_per_K": {"best conducting": {"300 K": [406, 219, 96, 63], "600 K": [549, 356, 196, 104], "900 K": [648, 452, 272, 129]}, "second": {"300 K": [399, 213, 95, 44], "600 K": [538, 345, 185, 84], "900 K": [630, 434, 253, 117]}, "third": {"300 K": [431, 246, 121, 49], "600 K": [584, 390, 220, 93], "900 K": [669, 472, 285, 128]}}, "conductivity_over_relaxation_time_1e18_per_ohm_m_s": {"300 K": [0.066, 0.62, 4.6, 36], "600 K": [0.049, 0.48, 4.2, 34], "900 K": [0.041, 0.41, 3.8, 32]}, "conductivity_over_relaxation_time_by_axis_1e18_per_ohm_m_s": {"best conducting": {"300 K": [0.11, 1.0, 7.7, 61], "600 K": [0.082, 0.8, 7.0, 60], "900 K": [0.069, 0.68, 6.5, 56]}, "second": {"300 K": [0.072, 0.67, 4.7, 31], "600 K": [0.051, 0.5, 4.2, 29], "900 K": [0.04, 0.39, 3.6, 27]}, "third": {"300 K": [0.015, 0.15, 1.4, 15], "600 K": [0.015, 0.15, 1.5, 14], "900 K": [0.014, 0.14, 1.4, 13]}}, "undoped_seebeck_coefficient_microvolt_per_K": {"900 K": -107}, "undoped_seebeck_coefficient_with_scattering_by_density_of_states_microvolt_per_K": {"900 K": -169}, "undoped_seebeck_coefficient_by_axis_microvolt_per_K": {"best conducting": {"900 K": 32}, "second": {"900 K": -198}, "third": {"900 K": -316}}, "undoped_conductivity_over_relaxation_time_1e18_per_ohm_m_s": {"900 K": 0.0007}, "undoped_conductivity_over_relaxation_time_by_axis_1e18_per_ohm_m_s": {"best conducting": {"900 K": 0.001}, "second": {"900 K": 0.0007}, "third": {"900 K": 0.00037}}, "undoped_carriers_of_each_sign_per_cm3": {"900 K": 7500000000000000.0}, "fermi_level_below_the_valence_band_top_eV": {"300 K": [-0.06, 0.01, 0.12, 0.32], "600 K": [-0.19, -0.06, 0.08, 0.31], "900 K": [-0.35, -0.17, 0.02, 0.28]}, "conductivity_mass_in_electron_masses": {"300 K": [0.43, 0.45, 0.61, 0.79], "600 K": [0.57, 0.59, 0.66, 0.82], "900 K": [0.69, 0.69, 0.73, 0.88]}, "seebeck_mass_in_electron_masses": {"300 K": [0.5, 0.53, 0.76, 1.9], "600 K": [0.77, 0.79, 0.99, 1.7], "900 K": [1.1, 1.1, 1.2, 1.6]}, "highest_power_factor_over_relaxation_time_1e10_W_per_m_K2_s": {"300 K": 11, "600 K": 32, "900 K": 51}, "doping_at_that_power_factor_per_cm3": {"300 K": 1e+21, "600 K": 1e+21, "900 K": 9e+20}, "seebeck_coefficient_at_that_power_factor_microvolt_per_K": {"300 K": 56, "600 K": 97, "900 K": 132}, "with_a_coefficient_of_at_least_100_microvolt_per_K": {"highest_power_factor_over_relaxation_time_1e10_W_per_m_K2_s": {"300 K": 4.4, "600 K": 32}, "doping_at_that_power_factor_per_cm3": {"300 K": 9e+19, "600 K": 9e+20}, "seebeck_coefficient_at_that_power_factor_microvolt_per_K": {"300 K": 100, "600 K": 100}}, "gap_of_these_bands_eV": 1.44}, "ground_state": {"method": "r²SCAN+rVV10", "program": "dft", "energy_above_hull_meV_per_atom": 32, "magnetic_order": "none"}, "notes_on_the_results": {"notes": ["The bands have a gap of 1.44 eV, against a gap of 1.64 eV without spin–orbit coupling.", "Within 0.3 eV of their top, the valence bands have maxima at Γ (one valley), at Γ (one valley, 0.17 eV lower) and at the zone-boundary point k = (0.5, −0.5, 0) (one valley, 0.29 eV lower). Here k is in the reciprocal axes of the conventional cell. Valleys with a barrier of under 15 meV between them count as one.", "The undoped values hang on the gap, and the coefficient above all on the assumption that electrons and holes have the same relaxation time. At 900 K they hold only for a perfect crystal, since a real one's defects can outnumber so few carriers. At 300 and 600 K the gap is too wide for the sums to give them.", "The highest power factor is sought among the dopings of 10¹⁷ to 10²¹ per cm³ that give the coefficient the carriers' own sign, and leave the Fermi level within 0.5 eV of the gap. At 300 and 600 K it is still rising at one of those limits. At 300 and 600 K its coefficient is under 100 μV/K in size, so the carriers' own conduction of heat would leave a poor thermoelectric."]}, "run_times": {"this_property": ["r²SCAN single point (7 atoms, 48 k-points): 15 s on 4 vCPUs (AMD EPYC).", "r²SCAN single point (7 atoms, 225 k-points): 15 s on 16 vCPUs (AMD EPYC).", "r²SCAN single point with band energies (7 atoms, 48 k-points, bands at 197 k-points): 18 s on 16 vCPUs (AMD EPYC).", "r²SCAN single point with band energies (7 atoms, 48 k-points, bands at 21 k-points): 19 s on 4 vCPUs (AMD EPYC).", "r²SCAN+SOC single point with band energies, 3 runs (7 atoms, 48 k-points): from 23 s (bands at 113 k-points) to 70 s (bands at 300 k-points) on 16 vCPUs (AMD EPYC), summing to 2.0 min.", "BoltzTraP2, band interpolation and Boltzmann transport (7 atoms, 14 bands, 552 irreducible k-points): 19 s on 4 vCPUs (AMD EPYC).", "BoltzTraP2, band interpolation and search for valleys (7 atoms, 14 bands, 552 irreducible k-points): 10 s on 4 vCPUs (AMD EPYC).", "Together these used 45 vCPU-minutes."]}}